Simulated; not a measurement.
{"formula": "WO3", "space_group": "P2_1/c", "property": "point defect", "of": {"defect": "O vacancy", "site": ["O", "4e", 0.2482, 0.1849, 0.4941]}, "method": {"name": "DD-RSH-CAM supercell at one k-point, with the atoms relaxed from where r²SCAN left them after a search in PBEsol, and corrected for its size, with r²SCAN's changes of energy in a larger supercell of 160 atoms", "program": "VASP 6.6.1, with our DFT code for the band gap and the permittivities, and pydefect 0.10.1 for the correction", "known_error": "Seven anion vacancies' levels were 0.2 eV from measured ones on average; those tests had no larger supercell and no relaxation in the hybrid."}, "notes": ["An element's sites are numbered in the order in which the structure lists them.", "The remaining notes are on the crystal's structure and ground state.", "The gap in r²SCAN is typically 20 to 30% too narrow, by our tests."], "caution": "Some of these results are doubtful; see the notes after them.", "values": {"host_band_gap_eV": 3.98, "stable_charges": [2, 1, 0], "further_charges_may_be_stable": true, "transition_levels": [{"charges": "+2/+1", "above_valence_band_eV": null, "below_conduction_band_eV": null}, {"charges": "+1/0", "above_valence_band_eV": null, "below_conduction_band_eV": null}]}, "structure": {"cell": {"a": 5.285, "b": 5.193, "c": 7.742, "beta": 91.37}, "sites": [["W", "4e", 0.2458, 0.2351, 0.2139], ["O", "4e", 0.0395, 0.5372, 0.2827], ["O", "4e", 0.2482, 0.1849, 0.4941], ["O", "4e", 0.4687, 0.5315, 0.7173]], "relaxed_in": "r²SCAN", "starting_structure": "a calculated one from the Materials Project"}, "ground_state": {"method": "r²SCAN", "program": "our DFT code", "energy_above_hull_meV_per_atom": 0, "magnetic_order": "none"}, "notes_on_the_results": {"notes": ["Charges from +2 to 0 were calculated, in a supercell of 64 atoms whose images lie 10.4 Å apart. There, at one mean-value k-point, away from Γ, VASP relaxed 18 defect structures with PBEsol, and then, with r²SCAN, the best at each charge that the defect held. A relaxation stops, often at its first step in the second functional, once it is predicted to gain under 4 meV more in the first or 8 meV in the second, and that gain is counted. One that runs out of steps may have up to 50 meV left. The size correction (after Kumagai and Oba) uses a static permittivity of 10 to 60 by axis. Each of three sites of O had its own search through the charges. The numbers here are for the site O2, on which the defect costs least in r²SCAN, to within 0.1 eV, in mid-gap.", "VASP then relaxed the perfect cell and two of the defect's structures in DD-RSH-CAM, on the same lattice. The perfect cell's atoms moved by up to 0.13 Å, which gained 0.68 eV, and the defect's structures were given the same moves beforehand. The valence-band top is the perfect cell's highest level, moved by r²SCAN's step from its k-point to the true top. The gap of 3.98 eV is DD-RSH-CAM's by our DFT code on r²SCAN's structure, plus the 0.04 eV by which relaxing widened it at the cell's k-point. These values leave out spin–orbit coupling, which narrows the ground state's gap by 0.02 eV. DD-RSH-CAM's share of exact exchange falls from 100% at short range to 19% at long range, which is the inverse of the crystal's electronic permittivity, and is half way between at 0.4 Å. Where a band edge is made of d levels whose shell isn't full, DD-RSH-CAM's gap can be far too wide: by 1 to 3 eV in the monoxides from MnO to NiO (Liu et al., 2020, J. Phys.: Condens. Matter 32, 015502). In our tests it is 0.7 eV too wide in TiO₂, whose shell is empty, and in LiCoO₂, whose cobalt has no moment, it is 6.5 eV where HSE06 gives 4.2.", "A carrier that is widely spread in r²SCAN isn't shown to be localised in the hybrid. In so small a cell its exchange with itself and the size correction then make its level too deep, so that isn't settled.", "With r²SCAN, VASP also relaxed the states that are stable or nearly so in a larger supercell, of 160 atoms whose images lie 13.9 Å apart, and corrected them likewise. That changed their energies by +0.26 eV at +2. DD-RSH-CAM wasn't run in that cell, and its energies at those charges are given the same changes.", "As the Fermi level rises through the gap, the defect's charge goes from +2 to +1, then 0. (+2/+1) isn't settled, and came out 3.14 eV above the valence-band top and 0.84 eV below the conduction-band bottom. (+1/0) isn't settled: at a charge of 0, a further electron may well be held like the one before it, but this method can't show by how much. It isn't known whether the defect can turn negative.", "Counting from the valence-band top, the study from r²SCAN's energies, in HSE06's gap of 3.1 eV, has (+2/+1) shallow, about 0.064 eV from the conduction-band bottom by a hydrogen-like model; (+1/0) shallow, about 0.016 eV from the conduction-band bottom by a hydrogen-like model.", "At a charge of +2, its nearest W (at first 1.73 Å away) moves about 0.65 Å outwards. At a charge of +1, with one unpaired electron and 81% of the atoms' spin on eight W, its nearest W (at first 1.73 Å away) moves about 0.65 Å outwards.", "The defect's own relaxation in DD-RSH-CAM gained 0.08 eV at +2 and 0.18 eV at +1.", "The following capture's numbers are only for information, and aren't settled, since its level isn't. At a charge of +1 the defect can capture a hole from the valence-band top, which frees 3.14 eV. The atoms then move, by 3.7 amu^½ Å in mass-weighted distance, and give 0.53 eV to phonons, so the emission peaks at 2.61 eV. Of that relaxation, 0.25 eV is the correction for the cell's size, mostly for the ions' polarisation beyond it. The motion and its forces are only those within the cell. By the forces that set off that motion, the phonons' mean energy is 44 meV, and so the Huang–Rhys factor is 12. That makes the band 0.36 eV wide at half its height in the cold, and 0.43 eV at 300 K. The two states' parabolas cross 3.2 eV up, which is the classical barrier to capture without light. Any error in DD-RSH-CAM's gap passes into these energies.", "The levels on the other sites are only for information, and are from r²SCAN's energies in the first supercell, counted from HSE06's valence-band top. On O1 it costs 0.55 eV more in mid-gap, and has (+2/+1) at 2.98 eV; (+1/0) not settled. On O3 it costs 0.62 eV more in mid-gap, and has (+2/+1) at 2.93 eV; (+1/0) not settled. So a lower state on another site may have been missed."]}, "run_times": {"this_property": ["Our DFT code, r²SCAN DFPT permittivity and Born charges with their ground state (16 atoms, 72 k-points, further k-points of its own for the field's response): 39 s on 16 vCPUs (Intel Xeon).", "Our DFT code, RPA@r²SCAN dielectric matrix at one q-point with its ground state (16 atoms, 4 k-points, 886 empty bands, 150 eV screening cutoff): 13 s on 16 vCPUs (AMD EPYC).", "Our DFT code, DD-RSH-CAM single point (16 atoms, 48 k-points): 74 s on 16 vCPUs (Intel Xeon).", "Our DFT code, DD-RSH-CAM's screened stand-in single point with band energies (16 atoms, 48 k-points, bands at 4 k-points): 93 s on 16 vCPUs (AMD EPYC).", "Our DFT code, r²SCAN single point (16 atoms, 48 k-points): 5 s on 4 vCPUs (AMD EPYC).", "Our DFT code, HSE06 single point with band energies (16 atoms, 48 k-points, bands at 4 k-points): 72 s on 16 vCPUs (Intel Xeon).", "Our DFT code, r²SCAN single point with band energies (16 atoms, 96 k-points, bands at 4 k-points): 7 s on 4 vCPUs (AMD EPYC).", "Our DFT code, r²SCAN DFPT Γ-point phonons, permittivity and Born charges with their ground state (16 atoms, 72 k-points, further k-points of its own for the field's response): 84 s on 16 vCPUs (Intel Xeon).", "pydefect, finite-size charge corrections, 24 runs: 2 to 3 s each on 4 vCPUs, summing to 57 s.", "Its runs, timed or not, include those on the perfect crystal, and the semilocal search for the defect's structures."]}}